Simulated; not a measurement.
{"formula": "MnCu3", "space_group": "I4/mmm", "property": "magnetocrystalline anisotropy and orbital moments", "method": {"name": "r²SCAN with spin–orbit coupling, in the projected form, by second variation, summed by tetrahedra", "program": "dft", "known_error": "On 20 ferromagnetic metals in our tests, given their measured structures and orders, it had the measured easy direction for 16 and the anisotropy constant within a factor of two for 10, but another order can reverse its sign. r²SCAN has no unique form for spins that can tilt. On 60 random magnets with small cells, in the DFT code but with smearing, older PAW data and coarser k-meshes, the spin–orbit part in its multicollinear form, which we trust less, differed from the projected form's by a median of 21%, and had the other sign for 6. In the projected form, second variation came within 10% of self-consistent runs for 56 of the 58 of those that had both."}, "notes": ["The anisotropy is for 0 K, and includes the dipolar energy. We haven't tested the orbital moments against measurements.", "An element's sites are numbered as they come in the structure.", "The remaining notes are on the crystal's structure and ground state.", "r²SCAN can give a metal moments that are too large, or that the real one lacks, and can choose the wrong order."], "structure": {"cell": {"a": 3.67, "c": 14.676}, "sites": [["Mn", "4e", 0, 0, 0.1256], ["Cu", "4c", 0, 0.5, 0], ["Cu", "4d", 0, 0.5, 0.25], ["Cu", "4e", 0, 0, 0.3758]], "relaxed_in": "r²SCAN", "starting_structure": "a calculated one from the Alexandria database"}, "values": {"anisotropy_constant_MJ_per_m3": -0.61, "anisotropy_energy_meV_per_magnetic_atom": -0.19, "easy_plane_at_right_angles_to": "c", "direction_is_clear_of_the_k_point_error": true, "orbital_moments_μB": {"spins along c": {"Mn": 0.011, "Cu2": 0.006, "Cu3": 0.006}, "spins along a": {"Mn": 0.011, "Cu2": 0.006, "Cu3": 0.007}}}, "ground_state": {"method": "r²SCAN", "program": "dft", "energy_above_hull_meV_per_atom": 25, "magnetic_order": "antiferromagnetic"}, "notes_on_the_results": {"notes": ["In the calculated order, spins are parallel out to 3.67 Å, and opposed in all of the Mn–Mn pairs at 3.69 Å and in none at 4.48 Å. The real crystal's pattern can be another.", "Spin–orbit coupling is added to the collinear state by second variation. In r²SCAN the spin moments within atomic spheres are Mn ±3.92, Cu2 ±0.07, Cu3 ±0.08 μB.", "The spins lie in the plane at right angles to c. Along c they cost 0.189 meV per magnetic atom more, so K = −0.61 MJ/m³, to within about 0.01 from the k-points and how they are summed.", "In meV per magnetic atom, the energy along a less that along c is made of −0.059 from spin–orbit coupling in second variation with smearing, +0.001 from removing the smearing and −0.131 from the dipolar fields between the atoms (without a sample's shape). Half the change in each element's spin–orbit energy is Mn −0.015, Cu −0.043. That splits what two elements cause together equally between them, and would add up to the first part if second order were exact.", "Orbital moments are means over a site's atoms, projected on orthogonalised (Löwdin) atomic orbitals, in second variation, and positive where parallel to the atom's spin.", "The dipolar part is summed over the spin density of the run without spin–orbit coupling. It leaves out each atom's field on itself, taking an atom to be all the points that lie nearest to it. With touching spheres as the atoms, it would be −0.129 meV per magnetic atom, in place of −0.131.", "In its projected form, r²SCAN sees the spin density only along the direction that is being tested, so a tilt of the spins away from that direction has no exchange field.", "The finest k-mesh has 1,600 points. The directions' energies are summed on it by tetrahedra, which have no smearing but converge more slowly with the k-mesh. The density, the spin and orbital moments and the elements' shares have a Gaussian smearing of 0.1 eV. The PAW data and the cutoff, of 528 eV, are the defaults of the DFT code."]}, "run_times": {"this_property": ["r²SCAN single point (16 atoms, 200 k-points, spin-polarised): 25 s on 8 vCPUs (Intel Xeon).", "NumPy and SciPy, dipolar sum over the spin density: 7 s on 8 vCPUs (Intel Xeon).", "r²SCAN single point with force-theorem magnetic anisotropy, continued from the converged state (16 atoms, 200 k-points, 1,600-point k-mesh for the non-self-consistent bands, spin-polarised): 4.7 min on 8 vCPUs (Intel Xeon).", "Together these used 42 vCPU-minutes."]}}